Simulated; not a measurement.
{"material": "amorphous In₆₁Ga₂₉Sn₁₀ oxide", "nominal_atomic_percent": {"Ga": 11.37, "In": 23.92, "O": 60.78, "Sn": 3.92}, "how_its_cells_were_made": "The learned potential PET-MAD-S 1.6 cooled 6 melts of about 100 atoms (starting temperature 3100 to 3600 K) at 68 to 79 K/ps, with its pressure corrected to DFT's, to 45% of their starting temperature, and then to 300 K in a few ps. VASP, in r²SCAN+rVV10 without spin, then relaxed each glass's atoms and volume at 0 K. Springs kept the hot anions from pairing. So fast a quench leaves more disorder than a real glass has, and the composition may really crystallise or unmix.", "cell": "Number 6 of 6. One cell's values scatter about the glass's.", "atoms_in_the_cell": {"Ga": 11, "In": 25, "O": 62, "Sn": 4}, "structure": {"method": "A learned potential's quench, last relaxed in r²SCAN+rVV10 by our DFT code.", "cubic_cell_side_angstrom": 10.984, "positions_angstrom": {"Ga": [[6.81, 5.97, 8.13], [0.56, 8.66, 1.32], [8.95, 2.48, 5.3], [2.58, 4.4, 6.6], [10.29, 2.31, 0.61], [6.36, 4.87, 2.0], [9.69, 7.85, 3.61], [8.91, 8.03, 6.72], [3.17, 10.2, 7.6], [8.29, 0.27, 7.65], [10.76, 5.17, 5.84]], "In": [[1.93, 9.13, 4.8], [6.11, 9.33, 7.65], [4.5, 7.06, 5.56], [9.27, 8.15, 9.69], [0.36, 10.63, 9.41], [5.1, 1.72, 7.72], [3.74, 3.35, 1.57], [8.05, 0.24, 10.62], [7.07, 9.66, 4.35], [0.88, 1.54, 6.31], [1.36, 7.54, 7.76], [4.16, 0.72, 4.66], [9.3, 5.53, 1.33], [9.46, 3.42, 8.35], [10.0, 0.32, 3.07], [7.0, 1.76, 2.52], [4.64, 0.3, 10.48], [6.69, 8.02, 1.07], [5.49, 4.01, 4.87], [0.8, 5.3, 10.4], [1.49, 6.35, 3.11], [4.2, 4.78, 9.6], [7.04, 3.37, 10.51], [2.11, 0.53, 1.71], [3.35, 8.2, 10.24]], "O": [[5.47, 3.03, 9.23], [9.26, 6.06, 6.38], [8.35, 1.25, 4.04], [1.26, 5.7, 6.78], [7.65, 7.71, 8.15], [3.24, 10.12, 3.5], [10.27, 3.48, 6.38], [5.15, 6.37, 8.8], [5.45, 3.24, 2.88], [7.71, 3.81, 4.87], [2.0, 3.05, 5.51], [4.69, 10.84, 6.69], [8.91, 2.32, 10.1], [6.09, 5.74, 3.66], [6.67, 0.28, 8.65], [3.32, 1.7, 0.38], [0.75, 1.24, 10.79], [0.71, 10.1, 2.49], [6.36, 5.76, 6.33], [10.81, 9.18, 10.77], [7.76, 9.14, 10.78], [6.33, 1.14, 0.46], [2.21, 6.62, 9.47], [10.78, 1.65, 4.62], [10.7, 4.12, 0.88], [8.96, 6.1, 3.32], [2.07, 10.83, 6.05], [9.98, 6.36, 10.41], [0.35, 7.81, 4.59], [4.87, 2.34, 5.81], [3.19, 7.46, 3.86], [2.17, 7.75, 1.4], [3.83, 5.16, 5.54], [10.39, 8.29, 7.8], [9.3, 10.55, 9.02], [2.94, 8.32, 6.57], [10.7, 7.21, 2.05], [2.54, 4.07, 10.72], [4.7, 7.56, 0.71], [8.26, 7.87, 4.98], [7.83, 4.66, 8.93], [2.38, 4.51, 2.63], [7.76, 3.63, 1.53], [2.9, 1.85, 3.23], [8.44, 1.93, 7.04], [0.42, 1.94, 2.2], [3.34, 0.91, 8.81], [5.88, 8.68, 2.82], [4.59, 9.48, 9.1], [3.42, 9.99, 0.71], [5.24, 4.46, 0.52], [0.4, 3.77, 9.08], [1.94, 9.39, 8.81], [3.1, 3.56, 8.12], [8.06, 9.89, 6.48], [0.65, 1.33, 8.25], [9.06, 1.0, 1.32], [7.36, 6.13, 0.95], [0.28, 4.85, 4.1], [5.93, 0.31, 3.65], [5.77, 8.59, 5.75], [8.91, 9.48, 3.13]], "Sn": [[7.79, 5.84, 4.89], [1.25, 3.1, 3.61], [3.92, 8.62, 2.29], [1.97, 2.42, 9.51]]}}, "density": {"method": "The volume that VASP's r²SCAN+rVV10 gave after the learned potential's quench.", "known_error": "It was 4% from the measured density (root mean square) in 45 oxide glasses and dense films.", "g_per_cm3": 6.4}, "thermal_conductivity": {"method": "Calculated by the harmonic theory of Allen and Feldman, in r²SCAN+rVV10 without spin, by our plane-wave PAW DFT code. That relaxed the cell's atoms again at its volume, to 0.003 eV/Å, and found its force constants by perturbation theory, at 500 eV and Γ. They were interpolated to 4×4×4 wavevectors, with the long-ranged forces of the Born charges. A mode's diffusivity sums its couplings to the others by the heat flux, and we gave that sum's delta function a Gaussian's standard deviation of 0.99 meV, which is four spacings of the lower half of the modes. The modes have Bose–Einstein statistics, and the structure is frozen at every temperature. Anharmonicity, the long free paths of sound waves, any electrons' heat and a film's interfaces are left out.", "known_error": "It usually reads low, and it failed its check on films. For about 55 bulk oxide glasses at room temperature, it gave a median 0.8 of the measured value, and 0.65 to 1.1 for eight in ten. About a quarter of those were measured as diffusivities, which we multiplied by our own heat capacities. For 19 oxide and nitride films the median was 0.8 too, but that range was 0.5 to 1.6, and it predicted the changes between one laboratory's films no better than assuming none. In–Zn and In–Ga–Zn oxides read 0.45 to 0.75, and no oxide of Hf or Zr could be checked. Other temperatures are nearly unchecked, and the cold values can be much lower still, as Si₃N₄'s was at 100 K.", "at_300_k_w_per_m_k": 0.778, "along_x_y_and_z_at_300_k_w_per_m_k": [0.765, 0.785, 0.784], "by_temperature_w_per_m_k": {"100 K": 0.451, "150 K": 0.585, "200 K": 0.675, "250 K": 0.736, "300 K": 0.778, "400 K": 0.829, "500 K": 0.856, "600 K": 0.873}}, "dielectric_response": {"method": "Perturbation theory in r²SCAN+rVV10 by our DFT code, on a shifted 2×2×2 mesh, with the ions' part from the harmonic modes at Γ. One soft mode can dominate that part in a cell.", "known_error": "These weren't themselves checked against measurements. In 356 oxide cells both constants were a median 2% above those of a method in VASP, whose static constant erred by about 25% against measured oxides. That one was 1.6 to 1.8 times too high for five of nine films with much La or Zr, and only 0.4 to 0.6 of the four highest measured constants, those of Nb₂O₅, SrTa₂O₆, LaLuO₃ and a bismuth borate.", "electronic_dielectric_constant": 4.2, "static_dielectric_constant": 14.7, "mean_born_charges_e": {"Ga": 2.96, "In": 3.26, "O": -2.1, "Sn": 3.97}}, "run_times": ["r²SCAN+rVV10 relaxation, perturbation theory with a field and Allen–Feldman sums in our DFT code (102 atoms): 646 s on 16 vCPUs (AMD EPYC)."]}